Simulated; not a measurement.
{"material": "amorphous Si₈₂Y₁₁P₇ oxide", "family": "silicate glasses and oxynitrides", "design": {"base": "Si", "second": "P", "second_percent": 7, "third": "Y", "third_percent": 11, "fourth": null, "fourth_percent": 0, "nitrogen": 0}, "nominal_atomic_percent": {"O": 66.44, "P": 2.35, "Si": 27.52, "Y": 3.69}, "method": "One cell of this glass, which learned potentials quenched from the melt and DFT then relaxed. One cell's values scatter about the glass's. Springs kept the hot anions from pairing. So fast a quench leaves more disorder than a real glass has, and the composition may really crystallise or unmix. VASP then calculated the cells in r²SCAN+rVV10 at one k-point, without spin. A cell counts as relaxed if no force is over 0.15 eV/Å. A learned potential proposes how the ions follow a strain or a field, and directions in which it slides are pinned. That can leave one cell's modulus a fifth too high. The moduli are Voigt's averages, an upper bound. Neighbours are counted within 1.32 times the cation's usual distance to its three nearest anions, and their means are over the cations. The mean bond length averages each kind of bond's median. The formation energy is from the elements' crystals and molecules, whose runs had their own cutoff and k-meshes, with no correction. The electrons' responses are plain r²SCAN's. The spectrum is of independent electrons on a finer mesh, with the empty bands raised by HSE06's shift. Tauc's line is fitted where α is 30,000 to 200,000 per cm, and no gap is given where it ends well below the cells' lowest transitions. The index is at 633 nm, from ε∞ in a finite field, with that spectrum's dispersion.", "check_against_measurements": {"summary": "Against measurements on dense films and bulk glasses of oxides and oxynitrides, this method's mean error, and its root-mean-square error in a change, were: density 1% low and 5% (45 cases); Young's modulus 18% low and 21% (29 cases); index 1% high and 3% (34 cases); dielectric constant κ 3% low and 37% (76 cases); Tauc gap 13% low and 23% (31 cases, and 1 with no value). Over amorphous materials of all sorts, they were 1% high and 2% for 50 bond lengths, and 1% high and 13% for 53 coordination numbers. No formation energy or thermal conductivity was compared.", "properties": {"density": {"bar": "met", "least_change_taken_as_resolved": "12%"}, "Young's modulus": {"bar": "missed, with an error in a change of 21% (23% among films), against a bar of 11% and 64% for predicting no change", "least_change_taken_as_resolved": "26%"}, "refractive index": {"bar": "missed, with an error in a change of 4.1% among films, against a bar of 3.5% and 19% for predicting no change", "least_change_taken_as_resolved": "7%"}, "dielectric constant κ": {"bar": "missed, with an error in a change of 37% (45% among films), against a bar of 15% and 90% for predicting no change", "least_change_taken_as_resolved": "57%"}, "Tauc gap": {"bar": "missed, with an error in a change of 23%, against a bar of 9% and 39% for predicting no change", "least_change_taken_as_resolved": "26%"}, "mean bond length": {"bar": "missed, with an error in a change of 2.7% among films, against a bar of 2% and 22% for predicting no change", "least_change_taken_as_resolved": "4%"}, "mean coordination number": {"bar": "missed, with an error in a change of 13% (15% among films), against a bar of 10% and 69% for predicting no change", "least_change_taken_as_resolved": "17%"}}}, "atoms_in_the_cell": {"O": 67, "P": 2, "Si": 28, "Y": 4}, "density_g_per_cm3": 2.552, "youngs_modulus_gpa": 67.818, "mean_coordination": 4.176, "mean_bond_length_angstrom": 1.711, "formation_energy_ev_per_atom": -3.016, "static_dielectric_constant": 4.859, "refractive_index": 1.52, "tauc_gap_ev": 6.773, "bulk_modulus_gpa": 41.523, "shear_modulus_gpa": 27.618, "electronic_dielectric_constant": 2.282, "hse06_gap_between_levels_at_gamma_ev": 5.902, "failures": [], "structure_from_the_learned_potential": {"cubic_cell_side_angstrom": 11.426, "positions_angstrom": {"O": [[2.824, 7.096, 8.966], [5.242, 7.603, 8.032], [2.189, 0.421, 1.907], [4.297, 4.413, 11.37], [7.201, 2.615, 2.444], [1.529, 1.809, 5.878], [1.462, 0.822, 10.973], [2.514, 2.66, 0.839], [7.793, 6.908, 7.906], [11.05, 0.29, 7.053], [8.052, 6.617, 1.052], [9.048, 2.454, 6.166], [11.392, 0.324, 4.402], [4.551, 3.351, 2.283], [8.176, 2.678, 9.111], [6.832, 3.135, 4.975], [8.921, 9.07, 0.867], [7.184, 9.363, 5.011], [1.386, 3.75, 7.587], [9.118, 6.331, 10.143], [8.682, 0.182, 0.868], [5.243, 0.768, 2.268], [6.543, 2.029, 7.216], [1.904, 10.067, 8.46], [1.084, 9.672, 3.012], [0.558, 8.398, 6.808], [7.188, 9.241, 8.979], [3.202, 8.58, 6.751], [0.242, 1.887, 1.564], [5.929, 2.37, 0.278], [9.617, 7.542, 6.438], [5.156, 11.007, 4.626], [2.445, 4.225, 5.187], [2.44, 5.144, 1.822], [6.599, 7.08, 10.253], [11.425, 6.743, 4.604], [4.834, 5.298, 4.652], [1.434, 5.007, 9.995], [5.618, 3.134, 9.356], [3.54, 5.99, 6.741], [9.058, 5.042, 6.19], [2.208, 9.359, 0.686], [2.693, 6.762, 4.266], [7.007, 5.154, 3.27], [3.734, 10.006, 2.728], [1.732, 10.6, 5.88], [10.624, 7.197, 1.869], [6.114, 10.606, 7.063], [10.615, 9.274, 4.789], [10.617, 3.648, 9.01], [7.488, 0.561, 5.233], [10.495, 9.899, 9.01], [8.412, 8.057, 3.15], [9.937, 10.595, 2.666], [9.572, 2.897, 11.307], [6.394, 9.877, 2.587], [11.275, 3.743, 5.418], [9.146, 3.625, 3.831], [0.557, 7.75, 10.148], [10.208, 1.075, 9.405], [6.986, 4.699, 11.05], [10.905, 10.502, 0.396], [8.57, 11.161, 7.793], [0.247, 6.057, 8.258], [7.085, 6.528, 5.483], [5.853, 7.533, 3.512], [6.578, 0.509, 9.305]], "P": [[1.545, 1.455, 0.902], [9.606, 10.435, 1.112]], "Si": [[1.34, 3.403, 6.006], [6.477, 10.733, 5.505], [3.38, 4.008, 1.265], [6.636, 7.711, 8.787], [5.102, 10.777, 3.02], [6.717, 2.076, 8.818], [2.304, 10.203, 2.009], [9.119, 7.625, 1.735], [3.313, 5.628, 5.163], [3.707, 7.321, 7.614], [10.113, 11.3, 8.315], [1.391, 6.578, 9.462], [5.687, 3.751, 10.858], [9.654, 2.565, 9.756], [7.497, 3.691, 3.63], [6.991, 8.698, 3.534], [8.359, 6.486, 6.43], [9.692, 3.756, 5.438], [6.122, 6.123, 4.233], [0.71, 0.425, 5.862], [11.01, 7.904, 5.566], [0.52, 4.466, 8.727], [5.658, 2.246, 1.849], [7.101, 10.731, 8.338], [7.496, 2.006, 5.944], [1.856, 9.442, 7.018], [11.173, 10.3, 3.708], [7.755, 6.142, 10.959]], "Y": [[1.067, 10.059, 10.388], [1.201, 6.761, 2.749], [10.127, 7.707, 8.857], [9.543, 2.02, 1.7]]}}, "structure_relaxed_by_dft": {"cubic_cell_side_angstrom": 11.398, "positions_angstrom": {"O": [[2.818, 7.081, 8.944], [5.232, 7.596, 8.03], [2.175, 0.424, 1.906], [4.284, 4.418, 11.351], [7.189, 2.597, 2.438], [1.548, 1.796, 5.857], [1.455, 0.828, 10.945], [2.525, 2.648, 0.844], [7.767, 6.882, 7.896], [11.026, 0.294, 7.022], [8.054, 6.575, 1.059], [9.027, 2.433, 6.15], [11.35, 0.334, 4.376], [4.55, 3.353, 2.289], [8.144, 2.689, 9.081], [6.818, 3.131, 4.959], [8.878, 9.045, 0.857], [7.159, 9.322, 5.019], [1.398, 3.738, 7.578], [9.108, 6.303, 10.11], [8.672, 0.185, 0.827], [5.216, 0.771, 2.278], [6.516, 2.018, 7.196], [1.912, 10.048, 8.417], [1.066, 9.65, 2.989], [0.558, 8.37, 6.788], [7.193, 9.218, 8.972], [3.204, 8.547, 6.716], [0.247, 1.899, 1.554], [5.9, 2.356, 0.272], [9.584, 7.526, 6.43], [5.124, 10.965, 4.632], [2.442, 4.214, 5.167], [2.427, 5.132, 1.839], [6.589, 7.054, 10.248], [11.374, 6.707, 4.597], [4.818, 5.277, 4.618], [1.424, 5.003, 9.988], [5.582, 3.138, 9.325], [3.555, 5.958, 6.732], [9.037, 5.021, 6.199], [2.217, 9.353, 0.66], [2.68, 6.763, 4.279], [6.992, 5.144, 3.237], [3.719, 9.974, 2.725], [1.722, 10.557, 5.831], [10.618, 7.209, 1.85], [6.088, 10.578, 7.066], [10.577, 9.251, 4.776], [10.584, 3.644, 8.979], [7.459, 0.548, 5.214], [10.474, 9.881, 8.974], [8.4, 8.037, 3.149], [9.896, 10.567, 2.643], [9.538, 2.904, 11.283], [6.392, 9.871, 2.591], [11.255, 3.726, 5.42], [9.131, 3.628, 3.828], [0.551, 7.747, 10.123], [10.181, 1.079, 9.381], [6.977, 4.67, 11.024], [10.882, 10.435, 0.393], [8.543, 11.148, 7.764], [0.253, 6.048, 8.232], [7.068, 6.501, 5.461], [5.832, 7.521, 3.493], [6.564, 0.515, 9.302]], "P": [[1.547, 1.457, 0.901], [9.577, 10.403, 1.091]], "Si": [[1.351, 3.387, 5.998], [6.45, 10.694, 5.507], [3.376, 4.003, 1.275], [6.626, 7.692, 8.785], [5.083, 10.749, 3.023], [6.686, 2.078, 8.797], [2.297, 10.176, 1.998], [9.1, 7.608, 1.731], [3.309, 5.611, 5.153], [3.709, 7.297, 7.596], [10.086, 11.285, 8.283], [1.385, 6.57, 9.446], [5.665, 3.744, 10.83], [9.618, 2.567, 9.73], [7.482, 3.686, 3.614], [6.978, 8.679, 3.53], [8.33, 6.462, 6.423], [9.672, 3.743, 5.435], [6.104, 6.108, 4.207], [0.713, 0.422, 5.83], [10.97, 7.881, 5.555], [0.52, 4.456, 8.71], [5.644, 2.238, 1.847], [7.085, 10.71, 8.334], [7.471, 1.993, 5.927], [1.859, 9.411, 6.98], [11.128, 10.276, 3.69], [7.75, 6.107, 10.936]], "Y": [[1.076, 10.045, 10.344], [1.196, 6.739, 2.756], [10.094, 7.703, 8.834], [9.523, 2.017, 1.697]]}}, "run_times": ["melt and quench on the learned potential PET-MAD-S 1.6 (with VASP's single points, to correct its pressure), 6 runs (98 to 101 atoms): 4,653 to 5,206 s each on 4 vCPUs (Intel Xeon).", "r²SCAN+rVV10 relaxation in VASP, 6 runs (98 to 101 atoms): 259 to 800 s each on 16 vCPUs (AMD EPYC, Intel Xeon).", "r²SCAN response to a field in VASP, 4 runs (99 to 101 atoms): 1,381 to 2,161 s each on 16 vCPUs (AMD EPYC).", "r²SCAN response to a field in VASP (again, by damped steps, as the Born charges had missed their sum rule), 2 runs (101 atoms): 1,352 to 3,385 s each on 16 vCPUs (AMD EPYC, Intel Xeon).", "r²SCAN+rVV10 force constants in VASP, 4 runs (99 to 101 atoms): 438 to 777 s each on 16 vCPUs (AMD EPYC, Intel Xeon).", "r²SCAN+rVV10 elastic constants in VASP, 6 runs (98 to 101 atoms): 753 to 1,340 s each on 16 vCPUs (AMD EPYC, Intel Xeon).", "HSE06 levels in VASP, 4 runs (99 to 101 atoms): 178 to 417 s each on 16 vCPUs (AMD EPYC, Intel Xeon).", "r²SCAN optical spectrum in VASP, 4 runs (99 to 101 atoms): 385 to 2,208 s each on 16 vCPUs (AMD EPYC, Intel Xeon)."]}